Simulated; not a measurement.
{"formula": "K2RuONI5", "space_group": "Pnma", "property": "refractive index and optical absorption", "method": {"name": "r²SCAN+rVV10 by independent particles, moved to HSE06's gap, without excitons, local fields, phonons or spin–orbit coupling", "program": "dft", "known_error": "In our tests on 54 crystals with direct gaps over 1.2 eV, it missed the refractive index measured below the gap by 3% on average, while Abbe numbers were about a quarter too high, and absorption near the edge was often only half the measured."}, "notes": ["If p, d or f levels of I form a band edge, spin–orbit coupling mixes them, which can brighten a weak or forbidden transition, though not one that parity forbids, and can shrink the spread between polarisations.", "The onsets share the error of HSE06's gap. In our tests on 13 compounds of Ru, Rh or Os without moments, to which it gave under 2.3 eV, HSE06's gap was always wider than the measured one, by 0.35 eV on average.", "Coordinates of k are in the reciprocal axes of the conventional cell.", "The remaining notes are on the crystal's structure and ground state.", "The gap of a halide in r²SCAN+rVV10 is typically 25 to 35% too narrow, by our tests.", "With spin–orbit coupling a gap in r²SCAN+rVV10 is usually too narrow, so it needn't be nearer the real one than the gap without."], "caution": "Some of these results are doubtful; see the notes after them.", "structure": {"cell": {"a": 14.663, "b": 11.529, "c": 7.714}, "sites": [["K", "8d", 0.1415, 0.0006, 0.1537], ["Ru", "4c", 0.1081, 0.25, 0.6816], ["O", "4c", 0.4673, 0.25, 0.0757], ["N", "4c", 0.0195, 0.25, 0.535], ["I", "4c", 0.0017, 0.25, 0.9735], ["I", "4c", 0.2218, 0.25, 0.4001], ["I", "4c", 0.261, 0.25, 0.8877], ["I", "8d", 0.1104, 0.0129, 0.6879]], "relaxed_in": "r²SCAN+rVV10", "starting_structure": "a calculated one from the Materials Project"}, "values": {"refractive_index_at_long_wavelengths": 2.2, "electronic_permittivity": 4.84, "refractive_index_at_589_nm": 2.43, "refractive_index_at_589_nm_by_polarisation": {"along a": 2.38, "along b": 2.38, "along c": 2.53}, "birefringence_at_long_wavelengths": 0.094, "birefringence_at_589_nm": 0.155, "abbe_number": null, "onset_of_direct_absorption_at_1_per_μm_eV": 2.46, "onset_above_band_gap_eV": 0.25, "onset_of_direct_absorption_at_10_per_μm_eV": 2.77, "direct_absorption_at_589_nm_per_μm": 0, "efficiency_of_an_ideal_solar_cell_0.5_μm_thick_by_direct_absorption_percent": 11.9}, "ground_state": {"method": "r²SCAN+rVV10", "program": "dft", "energy_above_hull_meV_per_atom": 59, "magnetic_order": "none"}, "notes_on_the_results": {"notes": ["Every transition is moved up by 0.65 eV, which makes the least direct gap 2.23 eV, as in HSE06. That is also its band gap, to within 0.02 eV.", "The transition across r²SCAN+rVV10's least direct gap, at a point near k = (0, 0, 0.22), is forbidden or nearly so: its Kane energy 2|p|²/m is under 0.01 eV. The first transition at that point whose mean Kane energy is 1 eV or more lies 1.04 eV higher.", "Some polarisation reaches 1 per μm at 2.45 eV, and at 2.56 eV all of them do, a spread of 0.11 eV. By axis, it is first reached at 2.53 eV along a, 2.56 eV along b and 2.45 eV along c.", "Up to 9 eV, the mean ε₂, smoothed by 0.1 eV, has peaks of 4.3 at 3.2 eV, 3.8 at 4.7 eV, 4.1 at 5.8 eV and 5.8 at 7.8 eV.", "The mean index rises by 0.3597 from 656 to 486 nm, for an Abbe number of 4.0, which doesn't count, since the crystal absorbs at or near those wavelengths.", "Sunlight (AM1.5G) offers 10.3 mA/cm² above the band gap of 2.22 eV, of which a film 500 nm thick on a mirror, with no reflection at its front, absorbs 6.8. With only the radiative loss of a perfect absorber with that gap, a film's efficiency would be 11.9%.", "Spin–orbit coupling, which is left out, narrows the least direct gap by 0.15 eV, and may move the onsets by as much. The absorption at 589 nm could then be much stronger.", "The remaining notes are on the crystal's structure and ground state.", "The ground state's band edges weren't searched for again with spin–orbit coupling, so its gap with that may be too wide."]}, "run_times": {"this_property": ["HSE06 single point with band energies (40 atoms, 4 k-points, bands at 10 k-points): 2.5 min on 32 vCPUs (Intel Xeon).", "r²SCAN+rVV10 single point with independent-particle optics (40 atoms, 12 k-points, 6-point k-mesh for the optics, 504 bands, k·p interpolation between the k-points): 3.6 min on 16 vCPUs (Intel Xeon).", "r²SCAN+rVV10 single point with independent-particle optics (40 atoms, 12 k-points, 1 k-point for the optics, 97 empty bands): 61 s on 16 vCPUs (AMD EPYC).", "Together these used 2.6 vCPU-hours."]}}